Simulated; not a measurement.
{"formula": "FePd3", "space_group": "Pm-3m", "property": "relaxed structure and ground state", "method": {"name": "r²SCAN", "program": "ABINIT 10.8.3", "in_general": "The crystal is relaxed with density functional theory in ABINIT, a plane-wave PAW code, using r²SCAN, a meta-GGA functional, with spin. DFT starts from a learned potential's guess (PET-MAD or PET-OMat) where that lies near the starting structure, and from the starting structure too where the guess goes far. A few collinear magnetic orders are tried wherever a moment survives, and the relaxation keeps the starting symmetry unless such an order lowers it. All this is at 0 K, for perfectly ordered crystals, without zero-point energy, spin–orbit coupling, a Hubbard U or long-range dispersion forces. ABINIT's PAW files are the JTH set, which was made with PBE.", "caveats": ["In our tests r²SCAN made most magnetic metals' net moments too large, a few by over half. A weak moment can be several times too large, and even a large one may not be real.", "r²SCAN puts the magnetic metals Cr, Fe and Co too low in energy beside many of their compounds, so one that has been made can seem unstable, most of all where that element is among its competing phases. In our tests, the formation energies of CoSb, Co₂P, Zr₂Co, HfCo₂, FeGe, FeSi and Cr₃Si lay about 0.1 to 0.2 eV per atom above measured ones, but those of Pt's alloys with Cr or Fe (CrPt₃, FePt, FePt₃ and Fe₃Pt) lay about as far below."]}, "notes": ["r²SCAN puts the magnetic metals Cr, Fe and Co too low in energy beside many of their compounds, so one that has been made can seem unstable, most of all where that element is among its competing phases. In our tests, the formation energies of CoSb, Co₂P, Zr₂Co, HfCo₂, FeGe, FeSi and Cr₃Si lay about 0.1 to 0.2 eV per atom above measured ones, but those of Pt's alloys with Cr or Fe (CrPt₃, FePt, FePt₃ and Fe₃Pt) lay about as far below.", "In our tests r²SCAN made most magnetic metals' net moments too large, a few by over half. A weak moment can be several times too large, and even a large one may not be real."], "structure": {"cell": {"a": 3.869}, "sites": [["Fe", "1a", 0, 0, 0], ["Pd", "3c", 0, 0.5, 0.5]], "relaxed_in": "r²SCAN", "starting_structure": "a calculated one from the Materials Project", "before_relaxation": {"space_group": "Pm-3m", "cell": {"a": 3.865}, "sites": [["Fe", "1a", 0, 0, 0], ["Pd", "3c", 0, 0.5, 0.5]]}}, "values": {"volume_Å3_per_atom": 14.48, "density_g_per_cm3": 10.76, "formation_energy_eV_per_atom": -0.145, "band_gap_eV": 0.0, "magnetic_order": "ferromagnetic", "net_spin_moment_μB_per_formula_unit": 4.44, "largest_atomic_spin_moment_μB": 3.57}, "notes_on_the_results": {"notes": ["Relaxed FePd₃: space group Pm-3m, 4 atoms in the primitive cell, 14.48 Å³ per atom, 10.76 g/cm³", "Neighbours: Fe has 12 Pd at 2.74 Å [cuboctahedron]. Pd has 4 Fe at 2.74 Å and 8 Pd at 2.74 Å [cuboctahedron]. The shortest Fe–Fe distance is 3.87 Å.", "Formation energy: −0.145 eV per atom, from ferromagnetic bcc Fe (space group Im-3m) and fcc Pd (space group Fm-3m, ferromagnetic in r²SCAN, unlike the real metal; the moments lower it by about 10 meV per atom).", "Magnetism: ferromagnetic, with a net moment of 4.44 μB per formula unit (μ₀M = 0.893 T). The moments within atomic spheres, whose radii are about 0.4 of each atom's shortest bond and so grow with it, are Fe 3.57, Pd 0.35 μB.", "This is the lowest state found from seven collinear starts. On the structure relaxed from parallel spins, rougher runs with fewer k-points give the states these energies in meV per Fe, by the share of Fe–Fe pairs that are opposed: parallel, 0; 1/3 at 3.87 Å, +68; 1/6 at 3.87 Å, +77; 2/3 at 3.87 Å, +106; all at 3.87 Å, +131. With each relaxed and with the full k-points, the best other state lies 91 meV per Fe higher. The list leaves out the state without moments, which lies at +2454.", "Band gap (r²SCAN): none, so it is a metal. The density of states at the Fermi level, averaged over about 0.1 eV, is 0.46 per eV per atom. Its spin polarisation is 46%, in favour of the minority spin."]}, "run_times": {"this_calculation": ["ABINIT, r²SCAN single point, 13 runs: from 79 s (4 atoms, 500 k-points, light settings) to 6.0 h (16 atoms, 128 k-points, spin-polarised, light settings) on 16 vCPUs (AMD EPYC), summing to 18 h.", "The learned potential PET-OMat, finite-difference Hessian to precondition DFT's relaxation, 3 runs: from 8 s to 11 s (both of those: 4 atoms) on 4 vCPUs (AMD EPYC), summing to 27 s.", "ABINIT, r²SCAN relaxation, 4 runs (spin-polarised): from 5.6 min (4 atoms, 2,048 k-points, 1 step) to 98 min (8 atoms, 192 k-points, 3 steps) on 16 vCPUs (AMD EPYC), summing to 3.8 h.", "ABINIT, r²SCAN single point with band energies (4 atoms, 2,048 k-points, bands at 85 k-points, spin-polarised): 6.2 min on 16 vCPUs (AMD EPYC).", "Together these used 348 vCPU-hours."]}}